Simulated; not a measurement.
{"formula": "Hf2Rh3In2", "space_group": "R-3m", "property": "relaxed structure and formation energy", "method": {"name": "r²SCAN", "program": "dft", "known_error": "On alloys and other crystals with few anions or none in our tests, it missed measured formation enthalpies by 0.05 eV per atom and volumes by 1.5% on average. Its competing phases and elements may have used any of our builds. Put on one zero, their energies agreed within 0.13 meV per atom in nine of ten, but about one magnetic run in fifty ended in another state."}, "notes": ["A learned potential took the relaxation's first steps, and DFT finished it. No distortion of lower symmetry was looked for, except any that an order of spins or orbitals brings, so the crystal may be unstable against one.", "The values with spin–orbit coupling rest on a further run, with no atom moved. All the others leave it out.", "The hull is built from a list of measured and predicted phases of these elements, in the same method. Most of those were relaxed by a learned potential and then loosely by DFT, which in a few left the potential's cell as it was.", "In our tests the cohesive energies of 22 transition metals missed by 0.4 eV per atom on average, and a compound carries its elements' errors in proportion.", "The states at the Fermi level are averaged over about 0.1 eV.", "A label such as Rh1 counts that element's sites, in the structure's order.", "The formation energy is relative to hcp Hf, fcc Rh and tetragonal In.", "Our list of phases has no other structure of this formula, so none was compared."], "structure": {"cell": {"a": 4.56, "c": 21.635}, "sites": [["Hf", "6c", 0, 0, 0.381], ["Rh", "3a", 0, 0, 0], ["Rh", "6c", 0, 0, 0.2579], ["In", "6c", 0, 0, 0.1299]], "relaxed_in": "r²SCAN", "before_relaxation": {"source": "a calculated one from the Alexandria database", "space_group": "R-3m", "cell": {"a": 4.59, "c": 21.79}, "sites": [["Hf", "6c", 0, 0, 0.3808], ["Rh", "3a", 0, 0, 0], ["Rh", "6c", 0, 0, 0.2582], ["In", "6c", 0, 0, 0.1299]]}}, "values": {"formation_energy_eV_per_atom": -0.808, "energy_above_hull_meV_per_atom": 0, "cohesive_energy_eV_per_atom": 5.64, "band_gap_eV": 0.0, "states_at_fermi_level_per_eV_per_atom": 0.26, "unenhanced_sommerfeld_coefficient_mJ_per_K2_per_mol_of_atoms": 0.62, "density_g_per_cm3": 11.45, "volume_Å3_per_atom": 18.55, "magnetic_order": "none", "formation_energy_with_spin_orbit_eV_per_atom": -0.811, "band_gap_with_spin_orbit_eV": 0.0, "states_at_fermi_level_with_spin_orbit_per_eV_per_atom": 0.27, "dimensions_of_bonding": 3, "is_polar": false, "nearest_neighbours_Å": {"Hf–Rh": 2.66, "Rh–In": 2.77}, "neighbours": {"Hf": "7 Rh (1 at 2.66, 3 at 2.70 and 3 at 2.83 Å), 3 In at 3.18 Å and 3 Hf at 3.35 Å", "Rh1": "2 In at 2.81 Å, 6 Hf at 2.83 Å and 6 Rh at 3.10 Å", "Rh2": "4 Hf (1 at 2.66 and 3 at 2.70 Å), 4 In (1 at 2.77 and 3 at 2.88 Å) and 3 Rh at 3.10 Å", "In": "5 Rh (1 at 2.77, 1 at 2.81 and 3 at 2.88 Å), 3 In at 3.08 Å and 3 Hf at 3.18 Å"}, "lowest_mixture_of_other_formulas": [{"formula": "Rh2HfIn", "space_group": "I4/mmm", "share_of_atoms": 0.714, "formation_energy_eV_per_atom": -0.871, "structure_is_from": "OQMD"}, {"formula": "Hf3Rh2In3", "space_group": "P-62m", "share_of_atoms": 0.286, "formation_energy_eV_per_atom": -0.642, "structure_is_by_analogy": true}], "energy_above_that_mixture_meV_per_atom": -2}, "notes_on_the_results": {"notes": ["The relaxed crystal is itself among the listed phases, one from Alexandria.", "No lower state came from starting with parallel or opposed spins."]}, "run_times": {"relaxation_and_ground_state": ["The learned potential PET-MAD, first guess at the structure, which DFT may not use (7 atoms): 14 s on 4 vCPUs (AMD EPYC).", "r²SCAN single point, 7 runs: from 9 s (7 atoms, 108 k-points, spin-polarised) to 28 s (14 atoms, 128 k-points, spin-polarised, light settings) on 4 vCPUs (AMD EPYC), summing to 97 s.", "r²SCAN single point, 2 runs (14 atoms, 128 k-points, spin-polarised, light settings): 13 to 17 s each on 16 vCPUs (AMD EPYC).", "r²SCAN relaxation (7 atoms, 320 k-points, 5 steps): 17 s on 4 vCPUs (AMD EPYC).", "r²SCAN single point with band energies (7 atoms, 392 k-points, bands at 180 k-points): 19 s on 4 vCPUs (AMD EPYC).", "r²SCAN single point with density of states (7 atoms, 196 k-points, 1,568-point k-mesh for the density of states): 19 s on 4 vCPUs (AMD EPYC).", "r²SCAN+SOC single point with density of states (7 atoms, 196 k-points, 1,568-point k-mesh for the density of states): 26 s on 16 vCPUs (AMD EPYC).", "Together these used 26 vCPU-minutes."]}}